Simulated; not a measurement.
{"formula": "YAgAl2", "space_group": "Cmcm", "property": "relaxed structure and formation energy", "method": {"name": "r²SCAN", "program": "dft", "known_error": "On alloys and other crystals with few anions or none in our tests, it missed measured formation enthalpies by 0.05 eV per atom and volumes by 1.5% on average. Its competing phases and elements may have used any of our builds. Put on one zero, their energies agreed within 0.13 meV per atom in nine of ten, but about one magnetic run in fifty ended in another state."}, "notes": ["A learned potential took the relaxation's first steps, and DFT finished it. No distortion of lower symmetry was looked for, except any that an order of spins or orbitals brings, so the crystal may be unstable against one.", "The hull is built from a list of measured and predicted phases of these elements, in the same method. Most of those were relaxed by a learned potential and then loosely by DFT, which in a few left the potential's cell as it was.", "In our tests the cohesive energies of 22 transition metals missed by 0.4 eV per atom on average, and a compound carries its elements' errors in proportion.", "The states at the Fermi level are averaged over about 0.1 eV.", "The formation energy is relative to hcp Y (ferromagnetic in r²SCAN, unlike the real metal; the moments lower that metal by about 40 meV per Y atom), fcc Ag and fcc Al."], "structure": {"cell": {"a": 4.492, "b": 10.361, "c": 6.773}, "sites": [["Y", "4c", 0, 0.0838, 0.25], ["Ag", "4c", 0, 0.7936, 0.25], ["Al", "8f", 0, 0.3758, 0.0537]], "relaxed_in": "r²SCAN", "before_relaxation": {"source": "a calculated one from the Alexandria database", "space_group": "Cmcm", "cell": {"a": 4.525, "b": 10.421, "c": 6.787}, "sites": [["Y", "4c", 0, 0.0847, 0.25], ["Ag", "4c", 0, 0.7946, 0.25], ["Al", "8f", 0, 0.3765, 0.0534]]}}, "values": {"formation_energy_eV_per_atom": -0.431, "energy_above_hull_meV_per_atom": 48, "cohesive_energy_eV_per_atom": 3.97, "band_gap_eV": 0.0, "states_at_fermi_level_per_eV_per_atom": 0.39, "unenhanced_sommerfeld_coefficient_mJ_per_K2_per_mol_of_atoms": 0.93, "density_g_per_cm3": 5.28, "volume_Å3_per_atom": 19.7, "magnetic_order": "none", "dimensions_of_bonding": 3, "is_polar": false, "nearest_neighbours_Å": {"Al–Al": 2.66, "Ag–Al": 2.7, "Y–Ag": 3.01}, "neighbours": {"Y": "3 Ag (1 at 3.01 and 2 at 3.13 Å), 10 Al (4 at 3.07, 2 at 3.30 and 4 at 3.38 Å) and 2 Y at 3.81 Å [2 more Ag at 3.62 Å]", "Ag": "6 Al (2 at 2.70 and 4 at 2.75 Å) and 3 Y (1 at 3.01 and 2 at 3.13 Å)", "Al": "2 Al at 2.66 and 2.67 Å, 3 Ag (1 at 2.70 and 2 at 2.75 Å) and 5 Y (2 at 3.07, 1 at 3.30 and 2 at 3.38 Å)"}, "lowest_mixture_of_other_formulas": [{"formula": "Y3Ag2Al7", "space_group": "R-3m", "share_of_atoms": 0.5, "formation_energy_eV_per_atom": -0.5, "structure_is_by_analogy": true}, {"formula": "Y2Ag4Al3", "space_group": "C2/m", "share_of_atoms": 0.375, "formation_energy_eV_per_atom": -0.415, "structure_is_from": "our own calculations"}, {"formula": "YAl2", "space_group": "Fd-3m", "share_of_atoms": 0.125, "formation_energy_eV_per_atom": -0.581, "structure_is_from": "the Materials Project"}], "energy_above_that_mixture_meV_per_atom": 48}, "notes_on_the_results": {"notes": ["Another structure of this formula, one built by analogy with a form of PrAgAl₂, in space group R-3m, lies 30 meV per atom below the crystal. That structure has a formation energy of −0.461 eV per atom and 19.5 Å³ per atom, and is listed with 12 atoms in its primitive cell. On its own mesh of k-points, that structure's gap is zero in r²SCAN.", "No lower state came from starting with parallel or opposed spins."]}, "run_times": {"relaxation_and_ground_state": ["The learned potential PET-MAD, first guess at the structure, which DFT may not use (8 atoms): 11 s on 4 vCPUs (AMD EPYC).", "r²SCAN single point, 8 runs (8 atoms): from 8 s (320 k-points, light settings) to 17 s (240 k-points, spin-polarised, light settings) on 4 vCPUs (AMD EPYC), summing to 99 s.", "r²SCAN single point, 4 runs (16 atoms, spin-polarised, light settings): from 11 s (120 k-points) to 15 s (160 k-points) on 16 vCPUs (AMD EPYC), summing to 51 s.", "r²SCAN relaxation, 2 runs (8 atoms): 6 s (576 k-points, 4 steps) and 9 s (240 k-points, 6 steps) on 16 vCPUs (AMD EPYC).", "r²SCAN single point with band energies (8 atoms, 300 k-points, bands at 262 k-points): 7 s on 16 vCPUs (AMD EPYC).", "Together these used 27 vCPU-minutes."]}}